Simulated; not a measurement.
{"formula": "C16H14N4S2", "space_group": "Pc", "property": "spin–orbit splittings at the band edges", "method": {"name": "r²SCAN with spin–orbit coupling", "program": "dft", "known_error": "In our tests on 11 semiconductors with no atom heavier than tellurium, r²SCAN's split-off energies were typically 5% under the measured ones (in Carrier and Wei, arXiv:cond-mat/0403409), while its gaps are usually too narrow, and its spin splittings have had only one test against measurement (Sakano et al., arXiv:1205.3005)."}, "notes": ["The bands, and so the gap, were made self-consistent with spin–orbit coupling, with no atom moved.", "Coordinates of k are in the reciprocal axes of the conventional cell.", "The remaining notes are on the crystal's structure and ground state.", "In a crystal of molecules, the gap in r²SCAN+rVV10 was typically 35 to 45% narrower than by G₀W₀ in our tests."], "structure": {"cell": {"a": 13.866, "b": 4.485, "c": 12.024, "beta": 103.61}, "sites": [["C", "2a", 0, -0.0109, 0], ["C", "2a", 0.0603, 0.1134, 0.602], ["C", "2a", 0.1281, 0.2554, 0.9651], ["C", "2a", 0.1577, -0.0168, 0.1274], ["C", "2a", 0.292, 0.4084, 0.4404], ["C", "2a", 0.3666, 0.4178, 0.8944], ["C", "2a", 0.3713, 0.4561, 0.7806], ["C", "2a", 0.4343, 0.2261, 0.9643], ["C", "2a", 0.4414, 0.3022, 0.7375], ["C", "2a", 0.5055, 0.0727, 0.9216], ["C", "2a", 0.5078, 0.1102, 0.8071], ["C", "2a", 0.5773, 0.1375, 0.4955], ["C", "2a", 0.7112, 0.4581, 0.2616], ["C", "2a", 0.7424, 0.1787, 0.1182], ["C", "2a", 0.8107, 0.4694, 0.7971], ["C", "2a", 0.8731, 0.4098, 0.2338], ["H", "2a", 0.0325, 0.2596, 0.6586], ["H", "2a", 0.21, 0.0902, 0.7048], ["H", "2a", 0.2993, 0.4458, 0.5314], ["H", "2a", 0.2997, 0.17, 0.4264], ["H", "2a", 0.3201, 0.3925, 0.2256], ["H", "2a", 0.4318, 0.1969, 0.0533], ["H", "2a", 0.4449, 0.3335, 0.6492], ["H", "2a", 0.5617, -0.0117, 0.7723], ["H", "2a", 0.5661, 0.3644, 0.4619], ["H", "2a", 0.5691, 0.1406, 0.5833], ["H", "2a", 0.6575, 0.4557, 0.8063], ["H", "2a", 0.8386, 0.3294, 0.8708], ["H", "2a", 0.9524, 0.4528, 0.2577], ["H", "2a", 0.9229, 0.0795, 0.4735], ["N", "2a", 0.0328, 0.1742, 0.9307], ["N", "2a", 0.1931, 0.1682, 0.0592], ["N", "2a", 0.6755, 0.2805, 0.1719], ["N", "2a", 0.8399, 0.2351, 0.1436], ["S", "2a", 0.1633, 0.5109, 0.871], ["S", "2a", 0.7074, 0.0654, 0.5015]], "relaxed_in": "r²SCAN+rVV10", "starting_structure": "a measured one from the Crystallography Open Database"}, "values": {"r²SCAN_gap_without_the_coupling_eV": 3.16, "r²SCAN_gap_with_the_coupling_eV": 3.16, "valence_top_at": "zone-boundary point k = (0, 0.5, 0)", "conduction_bottom_at": "zone-boundary point k = (0.5, 0, 0)", "valence_spin_splitting_meV": 0, "conduction_spin_splitting_meV": 0, "conduction_spin_splitting_coefficient_α_eV_Å": "under 0.05"}, "ground_state": {"method": "r²SCAN+rVV10", "program": "dft", "energy_above_hull_meV_per_atom": 234, "magnetic_order": "none"}, "notes_on_the_results": {"notes": ["Without the coupling, neither edge is a threefold level that lies clear of the other bands, so no split-off energy is given.", "Spins at the valence edge: the band's two branches lie within 1 meV of each other. At the zone-boundary point k = (0, 0.5, 0) the level is fourfold, or nearly, so no one linear coefficient describes it.", "Spins at the conduction edge: the band's two branches lie within 1 meV of each other. Near the zone-boundary point k = (0.5, 0, 0) they have no splitting that is linear in k, or one with a coefficient under 0.05 eV Å.", "The remaining notes are on the crystal's structure and ground state.", "Its volume ends 7% smaller than in the measured structure from which it began. The calculation leaves out thermal and zero-point expansion."]}, "run_times": {"this_property": ["r²SCAN single point, 2 runs (72 atoms): 10 s (16 k-points) and 28 s (60 k-points) on 16 vCPUs (AMD EPYC).", "r²SCAN single point with band energies, 2 runs (72 atoms, 16 k-points): 21 s (bands at 27 k-points) and 39 s (bands at 44 k-points) on 16 vCPUs.", "r²SCAN+SOC single point with band energies (72 atoms, 16 k-points, with a search for the band edges over many further k-points): 2.8 min on 16 vCPUs (AMD EPYC).", "Together these used 71 vCPU-minutes."]}}